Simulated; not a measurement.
{"formula": "KSn2Br5", "space_group": "I4/mcm", "property": "surface energy and band edges", "of": {"face": "(1 0 2)", "termination": "Sn, with Br at 0.32 Å beneath it as cut"}, "method": {"name": "r²SCAN+rVV10 on a slab, with HSE06 for the band edges that are marked so", "program": "dft", "known_error": "In our tests on ten faces, ionisation energies were on average 0.4 eV off in HSE06 and 0.8 in r²SCAN, and up to 1.1 and 1.7 too low (MgO), and seven faces' affinities 0.3 and 0.4 eV off on average, and up to 0.9 and 1.2; the surface energy is untested."}, "notes": ["The slab is bare and stoichiometric. A learned potential (PET-OMat) chose its cut and starting positions, from which r²SCAN+rVV10 relaxed it, with its middle held. A reconstruction may have been missed.", "The values leave out spin–orbit coupling.", "The remaining notes are on the crystal's structure and ground state.", "The gap of a halide in r²SCAN+rVV10 is typically 25 to 35% too narrow, by our tests."], "structure": {"cell": {"a": 8.284, "c": 14.345}, "sites": [["K", "4a", 0, 0, 0.25], ["Sn", "8h", 0.1746, 0.6746, 0], ["Br", "4c", 0, 0, 0], ["Br", "16l", 0.162, 0.662, 0.3609]], "relaxed_in": "r²SCAN+rVV10", "starting_structure": "a calculated one from the Materials Project", "slab": {"atoms": 96, "thickness_A": 16.3, "surface_cell": {"a": 8.28, "b": 21.92, "gamma": 90.0}}}, "values": {"surface_energy_J_per_m2": 0.19, "ionisation_energy_eV": 6.08, "electron_affinity_eV": 3.58, "ionisation_energy_hse06_eV": 6.37, "electron_affinity_hse06_eV": 3.39, "gap_at_face_eV": 2.5, "tensile_surface_stress_averaged_over_directions_N_per_m": 0.1, "outer_atoms_move_out_from_slab_middle_A": {"Sn": -0.49}}, "ground_state": {"method": "r²SCAN+rVV10", "program": "dft", "energy_above_hull_meV_per_atom": 0, "magnetic_order": "none"}, "notes_on_the_results": {"notes": ["The cut breaks 6.6 K–Br (3.49 to 3.59 Å) and 4.4 Sn–Br (2.77 to 3.06 Å) bonds per nm², besides 4.4 Sn–Br (3.43 Å) contacts, for the two new faces together."]}, "run_times": {"this_property": ["The learned potential PET-OMat, first guess at the structure, which DFT may not use (16 atoms): 9 s on 4 vCPUs (Intel Xeon).", "The learned potential PET-OMat, screening and relaxations of candidate slabs, 3 runs (at most 128 atoms): from 80 s (1 face) to 8.7 min (13 faces) on 16 vCPUs (Intel Xeon), summing to 11 min.", "r²SCAN+rVV10 relaxation in a fixed cell, 7 runs (cell with vacuum): from 23 s (48 atoms, 4 k-points, 4 steps) to 98 s (96 atoms, 2 k-points, 7 steps) on 16 vCPUs (Intel Xeon), summing to 6.6 min.", "r²SCAN+rVV10 single point, 11 runs: from 18 s (48 atoms, 9 k-points, cell with vacuum) to 80 s (96 atoms, 6 k-points, cell with vacuum) on 16 vCPUs (Intel Xeon), summing to 6.9 min.", "r²SCAN+rVV10 single point, 4 runs: from 13 s (16 atoms, 36 k-points) to 43 s (32 atoms, 4 k-points, cell with vacuum) on 4 vCPUs (Intel Xeon), summing to 1.9 min.", "r²SCAN+rVV10 single point with band energies, 4 runs (cell with vacuum): from 47 s (48 atoms, 9 k-points, bands at 11 k-points) to 4.0 min (96 atoms, 6 k-points, bands at 14 k-points) on 16 vCPUs (Intel Xeon), summing to 8.1 min.", "r²SCAN+rVV10 single point with band energies, 2 runs (16 atoms, bands at 1 k-point): 11 s (16 k-points) and 12 s (3×3×3 k-mesh) on 4 vCPUs (Intel Xeon).", "HSE06 single point with band energies (16 atoms, 3×3×3 k-mesh, bands at 2 k-points): 40 s on 16 vCPUs (Intel Xeon).", "HSE06 single point, 4 runs (cell with vacuum): from 63 s (32 atoms, 4 k-points) to 3.0 min (64 atoms, 2 k-points) on 16 vCPUs (Intel Xeon), summing to 7.8 min.", "r²SCAN+rVV10 relaxation in a fixed cell (64 atoms, 4 k-points, cell with vacuum, 7 steps): 5 s on one H100 GPU.", "Together these used 11 vCPU-hours and 5 s of an H100.", "These runs were for 4 cuts of its faces together."]}}